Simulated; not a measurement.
{"formula": "Hg2Ge2AsP3", "space_group": "C2", "property": "point defect", "of": {"defect": "O on As's site"}, "method": {"name": "HSE06 supercell at one k-point, with the atoms held where r²SCAN left them after a search in PBEsol, and corrected for its size", "program": "VASP 6.6.1, with our DFT code for the band gap and the permittivities, and pydefect 0.10.1 for the correction", "known_error": "Twenty donors' levels were 0.13 eV from measured ones on average, but the eight deeper than 0.1 eV were 0.3 off and the worst 1.2; those tests had no host whose gap r²SCAN closes."}, "notes": ["A shallow level's depth isn't the hybrid's own, since the model takes its mass and permittivity from the study in r²SCAN.", "The remaining notes are on the crystal's structure and ground state.", "The ground state's two gaps alone don't show whether spin–orbit coupling has inverted the bands."], "caution": "Some of these results are doubtful; see the notes after them.", "values": {"host_band_gap_eV": 0.49, "stable_charges": [1, 0], "transition_levels": [{"charges": "+1/0", "above_valence_band_eV": 0.49, "below_conduction_band_eV": 0.0, "kind": "shallow donor"}]}, "structure": {"cell": {"a": 12.421, "b": 5.773, "c": 5.803, "beta": 117.37}, "sites": [["Hg", "4c", 0.1303, 0, 0.8684], ["Ge", "4c", 0.1263, 0.4854, 0.38], ["As", "2a", 0, 0.7164, 0], ["P", "2b", 0, 0.2701, 0.5], ["P", "4c", 0.2494, 0.2365, 0.282]], "relaxed_in": "r²SCAN", "starting_structure": "a calculated one from the Open Quantum Materials Database"}, "ground_state": {"method": "r²SCAN", "program": "our DFT code", "energy_above_hull_meV_per_atom": 22, "magnetic_order": "none"}, "notes_on_the_results": {"notes": ["Charges from +1 to −1 were calculated, in a supercell of 48 atoms whose images lie 10.7 Å apart. There, at one mean-value k-point, away from Γ, VASP relaxed eleven defect structures with PBEsol, and then, with r²SCAN, the best at each charge that the defect held. A relaxation stops, often at its first step in the second functional, once it is predicted to gain under 4 meV more in the first or 8 meV in the second, and that gain is counted. One that runs out of steps may have up to 50 meV left. The size correction (after Kumagai and Oba) uses a static permittivity of 19 to 21 by axis, from our DFT code's perturbation theory with r²SCAN. That functional gives this crystal a direct gap of only 0.09 eV, so the permittivity is a rough one, from a coarse k-mesh that avoids the points of high symmetry.", "VASP then ran HSE06 on two of the defect's structures and on the perfect cell, with the atoms held. Those are the states that were stable in r²SCAN or might become so, and the hybrid hasn't tested any other charge. The valence-band top is the perfect cell's highest level, moved by r²SCAN's step from its k-point to the true top, and the gap of 0.5 eV is HSE06's by our DFT code. Spin–orbit coupling is left out, and may narrow that gap by up to a few tenths of an eV.", "As the Fermi level rises through the gap, the defect's charge goes from +1 to 0. (+1/0) is shallow: no deeper state of its electron was found, and a hydrogen-like model with a calculated band mass of 0.056 free-electron masses binds it by under 0.01 eV. No negative state was found to be stable in the gap.", "Counting from the valence-band top, the study from r²SCAN's energies, in the same gap, has (+1/0) shallow, under 0.01 eV from the conduction-band bottom by a hydrogen-like model.", "At a charge of +1, it has 2 Ge at 1.86 Å, where As had 2 Ge at 2.43 Å and 2 Hg at 2.65 Å (of which 2 Hg are now 3.43 Å away), and lies 0.7 Å off the site.", "With so narrow a gap in r²SCAN the bands are far from parabolic, so the band mass is rough, and so is a shallow level's depth. Only the nearest neighbours are listed, so longer bonds may be left out.", "The remaining notes are on the crystal's structure and ground state.", "In r²SCAN, a gap as narrow as this crystal's is often half the real one, or less."]}, "run_times": {"this_property": ["Our DFT code, r²SCAN single point (8 atoms, 48 k-points): 9 s on 4 vCPUs (Intel Xeon Platinum 8488C).", "Our DFT code, HSE06 single point (8 atoms, 75 k-points): 58 s on 16 vCPUs (AMD EPYC).", "Our DFT code, HSE06 single point with band energies (8 atoms, 75 k-points, bands at 5 k-points): 1.8 min on 16 vCPUs (AMD EPYC).", "Our DFT code, r²SCAN single point with band energies (8 atoms, 5×5×5 k-mesh, bands at 4 k-points): 12 s on 4 vCPUs (AMD EPYC).", "Our DFT code, r²SCAN DFPT permittivity and Born charges with their ground state (8 atoms, 50 k-points): 1.9 min on 16 vCPUs (AMD EPYC).", "Our DFT code, r²SCAN DFPT Γ-point phonons with their ground state (8 atoms, 50 k-points): 11 min on 16 vCPUs (AMD EPYC).", "pydefect, finite-size charge corrections, 11 runs: 2 to 3 s each on 4 vCPUs (AMD EPYC), summing to 23 s.", "Its runs, timed or not, include those on the perfect crystal, and the semilocal search for the defect's structures."]}}